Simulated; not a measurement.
{"formula": "Pt2AuZn", "space_group": "P4/mmm", "property": "Mössbauer parameters", "of": {"nucleus": "197Au"}, "method": {"name": "r²SCAN", "program": "dft", "known_error": "Those of linear gold(I) were 11 to 38% too small, and those of square-planar gold(III) up to 1.9 mm/s off, most of all where the measured one is near zero."}, "notes": ["Spin–orbit coupling is left out, which can move the gradients at and beside Pt and Au. In our tests it moved some heavy elements' by next to nothing, and Bi's in Bi₂Se₃ by over half."], "structure": {"cell": {"a": 2.851, "c": 7.505}, "sites": [["Pt", "2g", 0, 0, 0.2747], ["Au", "1c", 0.5, 0.5, 0], ["Zn", "1d", 0.5, 0.5, 0.5]], "relaxed_in": "r²SCAN", "starting_structure": "a calculated one, made by putting other elements into a structure from the Materials Project or the Crystallography Open Database and relaxing it with the learned potential PET-OMat"}, "values": {"sites": {"Au": {"isomer_shift_mm_per_s": null, "quadrupole_splitting_mm_per_s": -0.27, "Vzz_1e21_V_per_m2": -2.54, "asymmetry": 0, "Vzz_axis": "along c"}}}, "ground_state": {"method": "r²SCAN", "program": "dft", "energy_above_hull_meV_per_atom": 34, "magnetic_order": "none"}, "notes_on_the_results": {"notes": ["The parameters are for atoms at rest. Velocities are for the γ ray of 77.3 keV. The splitting has the sign of eQVzz, for the ground level's tabulated quadrupole moment Q of +547 mb (Stone, IAEA, INDC(NDS)-0833, 2021).", "At Au the isomer shift comes out as −0.69 mm/s.", "At Au, a coarser mesh of k-points changes the quadrupole splitting by 0.02 mm/s.", "By Löwdin's projections in the DFT code, Au's d orbitals hold 9.73 electrons, and dxy + dx²−y² − (dxz + dyz)/2 − dz² is +0.01, with z along the axis of Vzz. These counts move charge from anions to cations, so they compare only between sites with like neighbours, and to about 0.03 electron. A positive imbalance makes Vzz more positive, but uneven p orbitals, which aren't counted, often outweigh it.", "The isomer shift is against a source in Pt, from the density at the nucleus by a straight line that is fitted to the measured shifts of 12 sites. It misses those by nearly a fifth of their range, so the shift isn't given as a value."]}, "run_times": {"this_property": ["r²SCAN single point with electric field gradients (4 atoms, 16,000 k-points): 2.1 min on 4 vCPUs (Intel Xeon).", "r²SCAN single point with electric field gradients on a coarser k-mesh as a check (4 atoms, 6,300 k-points): 33 s on 4 vCPUs (Intel Xeon).", "r²SCAN single point (4 atoms, 3,468 k-points): 25 s on 4 vCPUs (AMD EPYC).", "Together these used 12 vCPU-minutes."]}}